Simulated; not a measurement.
{"formula": "Zr3GeO8", "space_group": "I-42m", "property": "band gap under pressure", "method": {"name": "r²SCAN, from cells of slightly less and more volume with the shape and atoms relaxed, at 0 K", "program": "dft", "known_error": "In our tests of r²SCAN on nine mostly stiff crystals without moments, the gap's dE/d ln V was on average 1.0 eV from the measured one and its dE/dP 7 meV per GPa, though a soft crystal's error per GPa can be many times that."}, "notes": ["The remaining notes are on the crystal's structure and ground state.", "The gap in r²SCAN is typically 20 to 30% too narrow, by our tests."], "structure": {"cell": {"a": 5.015, "c": 10.493}, "sites": [["Zr", "2a", 0, 0, 0], ["Zr", "4d", 0, 0.5, 0.25], ["Ge", "2b", 0, 0, 0.5], ["O", "8i", 0.1961, 0.1961, 0.1598], ["O", "8i", 0.2132, 0.2132, 0.4113]], "relaxed_in": "r²SCAN", "starting_structure": "a measured one from the Crystallography Open Database"}, "values": {"gap_slope_with_pressure_meV_per_GPa": 8.2, "gap_slope_with_log_volume_eV": -1.77, "least_direct_gap_slope_with_log_volume_eV": -3.28, "hydrostatic_bulk_modulus_GPa": 217}, "ground_state": {"method": "r²SCAN", "program": "dft", "energy_above_hull_meV_per_atom": 2, "band_gap_eV": 4.6, "magnetic_order": "none"}, "notes_on_the_results": {"notes": ["With 2% less and more volume (steps of 0.02 in ln V), and the shape and atoms relaxed, the pressure changes by +4.53 and −4.14 GPa, which is a bulk modulus of 217 GPa. Each 1% of volume changes a by 0.28% and c by 0.45%.", "The r²SCAN gap changes by +36 meV when squeezed and by −35 meV when stretched, so dE/d ln V is −1.77 eV and dE/dP is 8.2 meV per GPa.", "The least direct gap changes by +65 meV when squeezed and by −67 meV when stretched, so its dE/d ln V is −3.28 eV and its dE/dP is 15.1 meV per GPa."]}, "run_times": {"this_property": ["r²SCAN relaxation in a fixed cell, 5 runs (12 atoms, 288 k-points): from 8 s to 20 s (both of those: 3 steps) on 16 vCPUs, summing to 60 s.", "r²SCAN single point with band energies, 3 runs (12 atoms, 75 k-points, bands at 22 k-points): 13 to 14 s each on 4 vCPUs (Intel Xeon), summing to 41 s.", "Together these used 19 vCPU-minutes."]}}